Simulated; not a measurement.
{"formula": "Rb2Mg3ScF12", "space_group": "R-3m", "property": "relaxed structure and formation energy", "method": {"name": "r²SCAN", "program": "dft", "known_error": "On oxides and halides in our tests, it missed measured formation enthalpies by 0.07 eV per atom and volumes by 1% on average. Its competing phases and elements may have used any of our builds. Put on one zero, their energies agreed within 0.13 meV per atom in nine of ten, but about one magnetic run in fifty ended in another state."}, "notes": ["A learned potential took the relaxation's first steps, and DFT finished it. No distortion of lower symmetry was looked for, except any that an order of spins or orbitals brings, so the crystal may be unstable against one.", "The hull is built from a list of measured and predicted phases of these elements, in the same method. Most of those were relaxed by a learned potential and then loosely by DFT, which in a few left the potential's cell as it was.", "In our tests the cohesive energies of 22 transition metals missed by 0.4 eV per atom on average, and a compound carries its elements' errors in proportion.", "The states at the Fermi level are averaged over about 0.1 eV.", "A label such as F1 counts that element's sites, in the structure's order.", "The formation energy is relative to bcc Rb, hcp Mg, hcp Sc (ferromagnetic in r²SCAN, unlike the real metal; the moments lower that metal by about 40 meV per Sc atom) and F₂ molecules.", "Our list of phases has no other structure of this formula, so none was compared.", "r²SCAN can give a metal moments that are too large, or that the real one lacks, and can choose the wrong order."], "caution": "Some of these results are doubtful; see the notes after them.", "structure": {"cell": {"a": 7.286, "c": 18.214}, "sites": [["Rb", "6c", 0, 0, 0.3803], ["Mg", "9d", 0.5, 0, 0.5], ["Sc", "3a", 0, 0, 0], ["F", "18h", 0.13, 0.87, 0.1883], ["F", "18h", 0.1328, 0.8672, 0.9393]], "relaxed_in": "r²SCAN", "before_relaxation": {"source": "a calculated one from the Alexandria database", "space_group": "R-3m", "cell": {"a": 7.39, "c": 18.493}, "sites": [["Rb", "6c", 0, 0, 0.3799], ["Mg", "9d", 0.5, 0, 0.5], ["Sc", "3a", 0, 0, 0], ["F", "18h", 0.1305, 0.8695, 0.189], ["F", "18h", 0.132, 0.868, 0.9393]]}}, "values": {"formation_energy_eV_per_atom": -3.507, "energy_above_hull_meV_per_atom": 59, "cohesive_energy_eV_per_atom": 4.68, "band_gap_eV": 0.0, "states_at_fermi_level_per_eV_per_atom": 0.47, "unenhanced_sommerfeld_coefficient_mJ_per_K2_per_mol_of_atoms": 1.11, "density_g_per_cm3": 3.07, "volume_Å3_per_atom": 15.51, "magnetic_order": "ferromagnetic", "kind_of_order_is_decided_in_this_method": false, "net_moment_μB_per_formula_unit": 1.0, "dimensions_of_bonding": 3, "is_polar": false, "nearest_neighbours_Å": {"Mg–F": 1.95, "Sc–F": 2.01, "Rb–F": 3.13}, "neighbours": {"Rb": "15 F (6 at 3.13 to 3.20 and 9 at 3.64 to 3.68 Å) [3 more F at 3.86 Å]", "Mg": "6 F (4 at 1.95 and 2 at 1.98 Å) [MgF₆ octahedron, angles 87 to 93°]", "Sc": "6 F at 2.01 Å [ScF₆ octahedron]", "F1": "2 Mg at 1.95 Å (137° apart) and 2 Rb at 3.13 and 3.64 Å", "F2": "1 Mg at 1.98 Å, 1 Sc at 2.01 Å and 3 Rb (1 at 3.20 and 2 at 3.68 Å)"}, "shortest_distances_of_other_pairs_Å": {"Mg–Mg": 3.64, "Mg–Sc": 3.69}, "lowest_mixture_of_other_formulas": [{"formula": "RbMgF3", "space_group": "Pm-3m", "share_of_atoms": 0.417, "formation_energy_eV_per_atom": -3.541, "structure_is_from": "the Materials Project"}, {"formula": "RbSc2F7", "space_group": "Cmmm", "share_of_atoms": 0.278, "formation_energy_eV_per_atom": -4.064, "structure_is_by_analogy": true}, {"formula": "MgF2", "space_group": "P4_2/mnm", "share_of_atoms": 0.25, "formation_energy_eV_per_atom": -3.835, "structure_is_from": "the Materials Project"}, {"formula": "F2", "space_group": "C2/c", "share_of_atoms": 0.056, "formation_energy_eV_per_atom": -0.048, "structure_is_from": "the Materials Project"}], "energy_above_that_mixture_meV_per_atom": 59}, "notes_on_the_results": {"notes": ["Through its 6 F, Mg shares corners with 4 Mg (Mg–F–Mg 137°) and 2 Sc. Through its 6 F, Sc shares corners with 6 Mg. That count leaves out Rb.", "The magnetic order is undecided, since a rougher run with opposed spins, which are slight within the atomic spheres, ended near or below parallel spins and wasn't followed up.", "Its Fermi level lies about 0.1 eV below a gap of about 7.3 eV, with 1 hole between them for every 18 atoms. The crystal's carriers and moments are those of holes in its anions' p bands. A functional without exact exchange spreads such holes too far, and so can a hybrid on the same symmetric structure. A real crystal would probably trap them, on single anions or in bonds between two, and not be a magnetic metal."]}, "run_times": {"relaxation_and_ground_state": ["The learned potential PET-MAD, first guess at the structure, which DFT may not use (18 atoms): 17 s on 4 vCPUs (Intel Xeon).", "r²SCAN single point, 5 runs (18 atoms): from 8 s (4×4×4 k-mesh, light settings) to 29 s (4×4×4 k-mesh, spin-polarised, light settings) on 4 vCPUs (Intel Xeon), summing to 88 s.", "r²SCAN single point, 13 runs: from 10 s (18 atoms, 4×4×4 k-mesh, spin-polarised, light settings) to 71 s (36 atoms, 32 k-points, spin-polarised, light settings) on 16 vCPUs (Intel Xeon), summing to 5.0 min.", "r²SCAN relaxation, 3 runs: from 15 s (18 atoms, 5×5×5 k-mesh, 5 steps) to 2.0 min (36 atoms, 200 k-points, spin-polarised, 6 steps) on 16 vCPUs (Intel Xeon), summing to 2.5 min.", "r²SCAN single point with band energies, 2 runs (18 atoms, 400 k-points, spin-polarised): 20 s (bands at 14 k-points) and 39 s (bands at 101 k-points) on 16 vCPUs (Intel Xeon).", "Together these used 2.4 vCPU-hours."]}}